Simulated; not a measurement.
{"formula": "RbH", "space_group": "Fm-3m", "property": "point defect", "of": {"defect": "Cd on Rb's site"}, "method": {"name": "DD-RSH-CAM supercell at one k-point, with the atoms held where r²SCAN+rVV10 left them after a search in PBEsol, and corrected for its size", "program": "VASP 6.6.1, with our DFT code for the band gap and the permittivities, and pydefect 0.10.1 for the correction", "known_error": "Seventeen donors' levels were 0.19 eV from measured ones on average, but the six deeper than 0.1 eV were 0.4 off and the worst 1.7."}, "notes": ["Charges from +1 to −1 were calculated, in a supercell of 54 atoms whose images lie 12.6 Å apart. There, at one mean-value k-point, away from Γ, VASP relaxed eleven defect structures with PBEsol, and then, with r²SCAN+rVV10, the best at each charge that the defect held. A relaxation stops, often at its first step in the second functional, once it is predicted to gain under 4 meV more in the first or 8 meV in the second, and that gain is counted. One that runs out of steps may have up to 50 meV left. The size correction (after Kumagai and Oba) uses a static permittivity of 7.2.", "Only the nearest neighbours are listed, so longer bonds may be left out.", "The remaining notes are on the crystal's structure and ground state.", "The gap in r²SCAN+rVV10 is typically 20 to 30% too narrow, by our tests."], "caution": "The crystal's structure or ground state is in some doubt; see the notes after the results.", "structure": {"cell": {"a": 5.948}, "sites": [["Rb", "4a", 0, 0, 0], ["H", "4b", 0.5, 0.5, 0.5]], "relaxed_in": "r²SCAN+rVV10", "starting_structure": "a measured one, of the deuterated compound, from the Crystallography Open Database"}, "values": {"host_band_gap_eV": 5.74, "stable_charges": [1, -1], "transition_levels": [{"charges": "+1/-1", "above_valence_band_eV": 4.06, "below_conduction_band_eV": 1.67}]}, "ground_state": {"method": "r²SCAN+rVV10", "program": "our DFT code", "energy_above_hull_meV_per_atom": 0, "magnetic_order": "none"}, "notes_on_the_results": {"notes": ["VASP then ran DD-RSH-CAM on three of the defect's structures and on the perfect cell, with the atoms held. Those are the states that were stable in r²SCAN or might become so, and the hybrid hasn't tested any other charge. The valence-band top is the perfect cell's highest level, moved by r²SCAN's step from its k-point to the true top, and the gap of 5.7 eV is DD-RSH-CAM's by our DFT code. DD-RSH-CAM's share of exact exchange falls from 100% at short range to 38% at long range, which is the inverse of the crystal's electronic permittivity, and is half way between at 0.4 Å.", "As the Fermi level rises through the gap, the defect's charge goes from +1 to −1. (+1/−1) lies 4.06 eV above the valence-band top and 1.67 eV below the conduction-band bottom. It takes more than one electron at once (negative U), and there the charge 0 lies 0.25 eV higher.", "Counting from the valence-band top, the study from r²SCAN+rVV10's energies, in HSE06's gap of 3.9 eV, has (+1/−1) at 2.77 eV. That puts (+1/−1) 1.13 eV below HSE06's conduction-band bottom.", "At a charge of +1, it has 4 H at 1.85 to 1.92 Å, where Rb had 6 H at 2.97 Å (of which 2 H are now 3.95 Å away), and lies 0.8 Å off the site, and 2 H atoms have moved 1.3 Å towards the defect's site. At a charge of −1, it has 6 H at 3.13 to 3.26 Å, where Rb had 6 H at 2.97 Å.", "The remaining notes are on the crystal's structure and ground state.", "Learned potentials relaxed some other structures of this formula and put them higher, and DFT didn't calculate them, so one may still be lower."]}, "run_times": {"this_property": ["Our DFT code, r²SCAN DFPT permittivity and Born charges with their ground state (2 atoms, 6×6×6 k-mesh, further k-points of its own for the field's response): 5 s on 4 vCPUs (AMD EPYC).", "Our DFT code, RPA@r²SCAN dielectric matrix at one q-point with its ground state (2 atoms, 2×2×2 k-mesh, 472 empty bands, 150 eV screening cutoff): 3 s on 4 vCPUs (AMD EPYC).", "Our DFT code, DD-RSH-CAM single point (2 atoms, 5×5×5 k-mesh): 4 s on 16 vCPUs (AMD EPYC).", "Our DFT code, DD-RSH-CAM's screened stand-in single point with band energies (2 atoms, 5×5×5 k-mesh, bands at 1 k-point): 6 s on 16 vCPUs (AMD EPYC).", "Our DFT code, r²SCAN single point, 2 runs (2 atoms): 3 s (6×6×6 k-mesh) and 4 s (9×9×9 k-mesh) on 4 vCPUs (AMD EPYC).", "Our DFT code, r²SCAN single point with band energies, 2 runs (2 atoms, 6×6×6 k-mesh): 4 s (bands at 47 k-points) and 4 s (bands at 3 k-points) on 4 vCPUs.", "Our DFT code, HSE06 single point with band energies (2 atoms, 5×5×5 k-mesh, bands at 1 k-point): 5 s on 16 vCPUs (AMD EPYC).", "Our DFT code, r²SCAN single point with band energies (2 atoms, 7×7×7 k-mesh, bands at 4 k-points): 4 s on 4 vCPUs (AMD EPYC).", "Our DFT code, r²SCAN DFPT Γ-point phonons, permittivity and Born charges with their ground state (2 atoms, 6×6×6 k-mesh, further k-points of its own for the field's response): 8 s on 4 vCPUs (AMD EPYC).", "pydefect, finite-size charge corrections, 12 runs: 2 to 3 s each on 4 vCPUs, summing to 28 s.", "Its runs, timed or not, include those on the perfect crystal, and the semilocal search for the defect's structures."]}}